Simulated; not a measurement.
{"formula": "Tl3AuO6", "space_group": "P-1", "property": "optical response and colour of a metal", "method": {"name": "r²SCAN", "program": "dft", "known_error": "In our tests on 21 metals, its reflectance near 633 nm missed the measured one by 4 percentage points in the median, but by 19 to 28 in copper, TiN and AuAl₂, and in an earlier test by 38 in VN."}, "notes": ["The spectrum is that of independent particles, without local fields or spin–orbit coupling. The free electrons' damping isn't calculated, but taken as 0.1 eV. The transitions between bands are smeared by 0.1 eV, and their lifetimes, which would smooth peaks and dips, are left out.", "A reflectance is a flat surface's at normal incidence, and the colour is that of its mirror reflection in daylight. They and ε are means over polarisations. The film is free-standing and has that mean ε, and the sunlight is AM1.5G. The sphere is far smaller than the wavelength, and a value for a range is a mean over photon energy."], "caution": "The crystal's structure or ground state is in some doubt; see the notes after the results.", "values": {"unscreened_plasma_energy_of_free_electrons_eV": null, "polarisation_of_plasmon_and_onset": "none, as they are those of the mean ε", "lowest_plasmon_eV": null, "interband_onset_eV": 0.3, "reflectance_percent": {"450 nm": 28, "550 nm": 27, "633 nm": 27, "650 nm": 27}, "permittivity_at_633_nm": {"ε1": 9.3, "ε2": 3.0}, "interband_ε2": {"0.5 eV": 1.7, "0.75 eV": 0.76, "1 eV": 0.79, "1.25 eV": 1.0, "1.5 eV": 1.7, "2 eV": 3.2, "3 eV": 5.9, "5 eV": 5.4}, "colour_CIELAB": {"L*": 59, "a*": 0, "b*": -1, "C*": 1}, "sunlight_absorbed_by_an_opaque_piece_percent": 74, "daylight_through_a_10_nm_film_percent": 60, "width_of_hyperbolic_range_eV": 0.0, "absorption_of_a_small_sphere_in_water_um2_per_um3": {"400 to 700 nm": 7.7, "700 to 1350 nm": 1.4}, "mean_interband_ε2_from_800_to_2500_nm": 1.1}, "structure": {"cell": {"a": 3.526, "b": 5.57, "c": 7.13, "alpha": 89.91, "beta": 101.6, "gamma": 90.67}, "sites": [["Tl", "1a", 0, 0, 0], ["Tl", "2i", 0.3749, 0.475, 0.7321], ["Au", "1b", 0, 0, 0.5], ["O", "2i", 0.1127, 0.8083, 0.282], ["O", "2i", 0.186, 0.3152, 0.4161], ["O", "2i", 0.4752, 0.7451, 0.9582]], "relaxed_in": "r²SCAN", "starting_structure": "a calculated one, made by putting other elements into a structure from the Materials Project or the Crystallography Open Database and relaxing it with the learned potential PET-OMat"}, "ground_state": {"method": "r²SCAN", "program": "dft", "energy_above_hull_meV_per_atom": 24, "magnetic_order": "none"}, "notes_on_the_results": {"notes": ["In this method it is a semimetal, whose few free carriers depend on how the Fermi level is smeared. Their plasma energy comes out about 0.4 eV (0.5 at 13° from c, 0.4 at 13° from b and 0.3 at 21° from a), which is too rough to count as a value, and the plasmon gets none either.", "Up to 8 eV, the mean ε₂ of the transitions between bands has local peaks of 2.0 at 0.4 eV and 6.7 at 4.4 eV. It first reaches 1 at 0.30 eV.", "At 633 nm, depending on the polarisation, the reflectance runs from 23 to 30%, a contrast of 7 points.", "The absorption of a small sphere of it in water has no strong, clear peak between 0.5 and 5 eV, but rises to 44 μm² per μm³ by 5 eV. The sphere's plasmon needs ε₁ near −3.5 and a small ε₂.", "From 4.93 eV to 5.37 eV, ε₁ is negative for one polarisation and positive for another. But to count as hyperbolic it has to be larger in size than ε₂ in both, and no such range is 0.05 eV wide. Within that stretch it comes nearest at 5.16 eV, where ε is −0.40 + 5.6i at 30° from b and 4.7 + 2.6i at 35° from a.", "The remaining notes are on the crystal's structure and ground state.", "The ground state's bands, in r²SCAN, touch or overlap only slightly, and that functional can close a real gap."]}, "run_times": {"this_property": ["r²SCAN single point with independent-particle optics (10 atoms, 432 k-points, 91 bands, k·p interpolation between the k-points): 54 s on 16 vCPUs (Intel Xeon)."]}}